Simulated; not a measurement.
{"formula": "La2ScRhO6", "space_group": "P2_1/c", "property": "Seebeck coefficient against doping and temperature", "of": {"carriers": "holes"}, "method": {"name": "Boltzmann equation at a constant relaxation time, on HSE06's bands with spin–orbit coupling, as our own script fitted them to its levels and r²SCAN's", "program": "The DFT code and BoltzTraP2 26.3.1", "known_error": "In our only tests with gaps over 1 eV in r²SCAN, on three oxides and TiCoSb, whose gaps reach 2.2 eV, it fell short of all 14 measured coefficients, typically by a third."}, "notes": ["BoltzTraP2 interpolated the bands from 278 k-points that symmetry leaves distinct, and misses further points near the edges by about 1 meV.", "Each mass is that of one parabolic band with as many holes and the same conductivity or Seebeck coefficient.", "The values without an axis are for grains of all orientations side by side. In so low a symmetry the axes are the conductivity's principal ones, which are found anew at each doping and temperature.", "While one sign of carrier conducts, the coefficient depends on how the relaxation time changes with energy, and not on its length. The second set of values has scattering in proportion to the density of states, which in doped crystals missed measurements by more, nearly always falling short, and sometimes had the wrong sign.", "Doping only moves the Fermi level in the static crystal's bands, which is crude at 10²¹ per cm³. Phonon drag and polarons are left out, and whether the crystal can be so doped or so heated isn't calculated.", "The remaining notes are on the crystal's structure and ground state.", "In our tests on compounds of Rh, Ir, Pd, Pt or Au with oxygen or a halogen, the gap in r²SCAN was typically 30 to 50% narrower than HSE06's, which may itself be too wide."], "caution": "Some of these results are doubtful; see the notes after them.", "structure": {"cell": {"a": 5.618, "b": 5.716, "c": 9.741, "beta": 124.95}, "sites": [["La", "4e", 0.2611, 0.0455, 0.7507], ["Sc", "2a", 0, 0, 0], ["Rh", "2d", 0.5, 0, 0.5], ["O", "4e", 0.1636, 0.0239, 0.2518], ["O", "4e", 0.255, 0.7062, 0.0472], ["O", "4e", 0.3422, 0.2083, 0.0461]], "relaxed_in": "r²SCAN", "starting_structure": "a guess, made by putting other elements into another crystal's structure, and relaxing or resizing it with learned potentials"}, "values": {"net_doping_per_cm3": [1e+18, 1e+19, 1e+20, 1e+21], "seebeck_coefficient_microvolt_per_K": {"300 K": [665, 468, 276, 122], "600 K": [771, 573, 376, 189], "900 K": [822, 624, 426, 232]}, "seebeck_coefficient_with_scattering_by_density_of_states_microvolt_per_K": {"300 K": [582, 384, 194, 36], "600 K": [690, 492, 295, 113], "900 K": [756, 558, 360, 170]}, "seebeck_coefficient_by_axis_microvolt_per_K": {"best conducting": {"300 K": [670, 472, 281, 126], "600 K": [779, 580, 384, 196], "900 K": [829, 631, 433, 238]}, "second": {"300 K": [656, 458, 265, 132], "600 K": [777, 579, 382, 194], "900 K": [826, 628, 430, 235]}, "third": {"300 K": [671, 474, 283, 108], "600 K": [755, 557, 360, 171], "900 K": [807, 609, 411, 218]}}, "conductivity_over_relaxation_time_1e18_per_ohm_m_s": {"300 K": [0.0078, 0.077, 0.76, 6.3], "600 K": [0.005, 0.05, 0.49, 4.3], "900 K": [0.0035, 0.035, 0.35, 3.2]}, "conductivity_over_relaxation_time_by_axis_1e18_per_ohm_m_s": {"best conducting": {"300 K": [0.0086, 0.085, 0.84, 7.2], "600 K": [0.0058, 0.058, 0.57, 5.1], "900 K": [0.0042, 0.042, 0.42, 3.9]}, "second": {"300 K": [0.0078, 0.078, 0.75, 6.0], "600 K": [0.0048, 0.048, 0.48, 4.3], "900 K": [0.0035, 0.035, 0.35, 3.2]}, "third": {"300 K": [0.0069, 0.069, 0.68, 5.7], "600 K": [0.0044, 0.044, 0.43, 3.6], "900 K": [0.0029, 0.029, 0.29, 2.5]}}, "fermi_level_below_the_valence_band_top_eV": {"300 K": [-0.13, -0.07, -0.01, 0.08], "600 K": [-0.34, -0.22, -0.1, 0.03], "900 K": [-0.58, -0.4, -0.22, -0.03]}, "conductivity_mass_in_electron_masses": {"300 K": [3.6, 3.6, 3.7, 4.5], "600 K": [5.6, 5.6, 5.7, 6.5], "900 K": [8.0, 8.0, 8.0, 8.8]}, "seebeck_mass_in_electron_masses": {"300 K": [3.8, 3.8, 3.9, 4.6], "600 K": [4.3, 4.3, 4.3, 4.3], "900 K": [4.2, 4.2, 4.2, 4.2]}, "highest_power_factor_over_relaxation_time_1e10_W_per_m_K2_s": {"300 K": 9.5, "600 K": 15, "900 K": 17}, "doping_at_that_power_factor_per_cm3": {"300 K": 9e+20, "600 K": 1e+21, "900 K": 1e+21}, "seebeck_coefficient_at_that_power_factor_microvolt_per_K": {"300 K": 131, "600 K": 189, "900 K": 232}, "gap_of_these_bands_eV": 3.55}, "ground_state": {"method": "r²SCAN", "program": "dft", "energy_above_hull_meV_per_atom": 0, "magnetic_order": "none"}, "notes_on_the_results": {"notes": ["The bands are r²SCAN's, corrected by a fit to HSE06's own levels at 38 k-points. Near the edges the fit misses a point that is left out of it by about 3 meV, on average.", "The bands have a gap of 3.55 eV, against a gap of 2.06 eV in r²SCAN with spin–orbit coupling. HSE06 places f bands only roughly, so these results would be unreliable if the narrow f bands of La lay near a band edge, which this calculation doesn't tell.", "Within 0.3 eV of their top, the valence bands have maxima at the zone-boundary point k = (0.5, 0.5, −0.5) (one valley), at the zone-boundary point k = (0.5, 0.5, −0.5) (one valley, 0.09 eV lower), at the zone-boundary point k = (0.5, 0, 0) (one valley, 0.09 eV lower), at Γ (one valley, 0.13 eV lower) and further off at other points. Here k is in the reciprocal axes of the conventional cell. Valleys with a barrier of under 15 meV between them count as one.", "The highest power factor is sought among the dopings of 10¹⁷ to 10²¹ per cm³ that give the coefficient the carriers' own sign, and leave the Fermi level within 0.5 eV of the gap. At 600 and 900 K it is still rising at one of those limits."]}, "run_times": {"this_property": ["r²SCAN+SOC single point with band energies, 8 runs (20 atoms, 36 k-points): from 17 s (bands at 8 k-points) to 47 s (bands at 65 k-points) on 16 vCPUs (AMD EPYC), summing to 4.0 min.", "Gaussian-process model of a hybrid's correction to the bands, 3 runs: 3 s each on 4 vCPUs (Intel Xeon), summing to 9 s.", "HSE06+SOC single point with band energies, 3 runs (20 atoms, 18 k-points, light settings): from 64 s (bands at 9 k-points) to 93 s (bands at 12 k-points) on 32 vCPUs (AMD EPYC), summing to 3.8 min.", "BoltzTraP2, band interpolation and Boltzmann transport (20 atoms, 10 bands, 278 irreducible k-points): 7 s on 4 vCPUs (Intel Xeon).", "BoltzTraP2, band interpolation and search for valleys (20 atoms, 10 bands, 278 irreducible k-points): 3 s on 4 vCPUs (Intel Xeon).", "Together these used 3.1 vCPU-hours."]}}